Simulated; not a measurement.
{"material": "amorphous Ga₀.₈Al₀.₂O₁.₅ on GaN", "family": "amorphous insulators on GaN and silicon carbide", "design": {"channel": "GaN", "host": "Ga", "guest": "Al", "share": 0.2, "nitrogen": 0}, "what": "one periodic stack of amorphous Ga₀.₈Al₀.₂O₁.₅ and GaN(0001), with two interfaces", "formula": "Al10Ga160H18N120O84", "method": "Quenched from the melt with the learned potential PET-MAD, and partly relaxed in r²SCAN with the channel's inner planes held. The barriers use this stack's line-up, HSE06 edges for the channel, and dielectric-dependent PBE0 edges for the vibrating glass. The channel is two mirrored halves, whose backs are capped with hydrogen and face each other across a gap.", "check_against_measurements": {"summary": "Barriers for holes were compared with 18 photoemission values from three groups, mostly of simple oxides on GaN. A change of insulator within one group's values was 0.63 eV off, against 1.03 eV for predicting no change, but among the metal oxides alone it was hardly better than predicting no change. Barriers for electrons failed the same check (1.6 eV off, no better than no change), and oxynitrides, the interface's own dipole and the other properties are unchecked.", "properties": {"barrier for holes": {"bar": "missed, with an error in a change of 0.63 eV, where 0.5 was allowed and predicting no change gives 1.03", "least_change_taken_as_resolved": "0.65 eV"}}, "failed": {"barrier for electrons": "an error in a change of 1.63 eV, against a bar of 0.50 and 1.60 for predicting no change"}}, "known_limit": "Against 12 measured cases on GaN and SiC, ten of this method's conduction edges were within about 0.8 eV, as often high as low. MgO's was about 3 eV too low, and that of an oxide of Al and Ti 1.5 eV too high. So a change in the barrier for electrons between insulators was no better than predicting none.", "caveats": ["By our own rule, a cell is partly crystallised if its cations' strongest Bragg peak is over half a perfect crystal's. Glassy ones have 0.15 to 0.4 of it, and some lie between.", "The hybrid's gaps of these glasses can miss those of real films by about 2 eV either way. Silica's is 9.9 eV against a measured 8.9 (Afanas'ev and Stesmans, 2000), and MgO's barriers on GaN are 2.3 eV for holes and 0.1 for electrons, against a measured 1.2 and 2.8 (Supardan and colleagues, 2019)."], "against_photoemission": "This very pair wasn't compared. In the check's Ga₂O₃ on GaN, the insulator's conduction edge over the channel's valence edge is 0.38 eV below one group's measured value, and the barrier for holes is within 0.1 eV of one group's measured value. This design may miss by another amount.", "quench_ps": 14.1, "partly_crystallised": false, "strongest_bragg_peak_of_the_cations": 0.284, "barriers_ev": {"electrons": 0.819, "holes": 1.038}, "r2scan_gap_at_one_k_point_ev": 1.878, "largest_force_left_ev_angstrom": 0.133, "structure_from_learned_potential": {"lattice_angstrom": [[9.567, 5.524, 0.0], [-9.567, 5.524, 0.0], [0.0, 0.0, 45.93]], "sites_fractional": [["Ga", 0.0038, 0.5011, 0.6108], ["Ga", 0.1713, 0.8344, 0.6117], ["Ga", 0.9914, 0.9996, 0.6131], ["Ga", 0.1695, 0.3349, 0.6101], ["Ga", 0.3375, 0.6673, 0.609], ["Ga", 0.3324, 0.1597, 0.6101], ["Ga", 0.4984, 0.4968, 0.611], ["Ga", 0.6662, 0.8287, 0.6105], ["Ga", 0.5027, 0.9969, 0.6118], ["Ga", 0.6664, 0.3376, 0.612], ["Ga", 0.8398, 0.6666, 0.6092], ["Ga", 0.8345, 0.1718, 0.6097], ["N", 0.1687, 0.6671, 0.5969], ["N", 0.3367, 0.9967, 0.5964], ["N", 0.1635, 0.1626, 0.5986], ["N", 0.3355, 0.5, 0.5959], ["N", 0.5036, 0.8333, 0.5961], ["N", 0.4978, 0.3308, 0.5968], ["N", 0.6685, 0.6621, 0.5971], ["N", 0.829, 0.0004, 0.5966], ["N", 0.665, 0.1695, 0.5981], ["N", 0.8363, 0.4984, 0.5968], ["N", 0.0051, 0.8396, 0.5978], ["N", 0.0031, 0.3356, 0.5961], ["Ga", 0.1667, 0.6668, 0.5544], ["Ga", 0.3339, 0.9992, 0.5544], ["Ga", 0.1658, 0.1656, 0.5551], ["Ga", 0.3338, 0.4999, 0.5539], ["Ga", 0.5008, 0.8339, 0.5541], ["Ga", 0.4999, 0.3331, 0.5545], ["Ga", 0.6665, 0.6658, 0.5544], ["Ga", 0.833, 1.0, 0.5544], ["Ga", 0.6658, 0.167, 0.555], ["Ga", 0.8336, 0.4992, 0.5543], ["Ga", 0.0016, 0.8353, 0.5549], ["Ga", 0.0006, 0.334, 0.5541], ["N", 0.0, 0.5, 0.5404], ["N", 0.1667, 0.8333, 0.5404], ["N", 0.0, 0.0, 0.5404], ["N", 0.1667, 0.3333, 0.5404], ["N", 0.3333, 0.6667, 0.5404], ["N", 0.3333, 0.1667, 0.5404], ["N", 0.5, 0.5, 0.5404], ["N", 0.6667, 0.8333, 0.5404], ["N", 0.5, 0.0, 0.5404], ["N", 0.6667, 0.3333, 0.5404], ["N", 0.8333, 0.6667, 0.5404], ["N", 0.8333, 0.1667, 0.5404], ["Ga", 0.0, 0.5, 0.4978], ["Ga", 0.1667, 0.8333, 0.4978], ["Ga", 0.0, 0.0, 0.4978], ["Ga", 0.1667, 0.3333, 0.4978], ["Ga", 0.3333, 0.6667, 0.4978], ["Ga", 0.3333, 0.1667, 0.4978], ["Ga", 0.5, 0.5, 0.4978], ["Ga", 0.6667, 0.8333, 0.4978], ["Ga", 0.5, 0.0, 0.4978], ["Ga", 0.6667, 0.3333, 0.4978], ["Ga", 0.8333, 0.6667, 0.4978], ["Ga", 0.8333, 0.1667, 0.4978], ["N", 0.1667, 0.6667, 0.4839], ["N", 0.3333, 1.0, 0.4839], ["N", 0.1667, 0.1667, 0.4839], ["N", 0.3333, 0.5, 0.4839], ["N", 0.5, 0.8333, 0.4839], ["N", 0.5, 0.3333, 0.4839], ["N", 0.6667, 0.6667, 0.4839], ["N", 0.8333, 1.0, 0.4839], ["N", 0.6667, 0.1667, 0.4839], ["N", 0.8333, 0.5, 0.4839], ["N", 0.0, 0.8333, 0.4839], ["N", 1.0, 0.3333, 0.4839], ["Ga", 0.1667, 0.6667, 0.4412], ["Ga", 0.3333, 1.0, 0.4412], ["Ga", 0.1667, 0.1667, 0.4412], ["Ga", 0.3333, 0.5, 0.4412], ["Ga", 0.5, 0.8333, 0.4412], ["Ga", 0.5, 0.3333, 0.4412], ["Ga", 0.6667, 0.6667, 0.4412], ["Ga", 0.8333, 1.0, 0.4412], ["Ga", 0.6667, 0.1667, 0.4412], ["Ga", 0.8333, 0.5, 0.4412], ["Ga", 0.0, 0.8333, 0.4412], ["Ga", 1.0, 0.3333, 0.4412], ["N", 0.0, 0.5, 0.4273], ["N", 0.1667, 0.8333, 0.4273], ["N", 0.0, 0.0, 0.4273], ["N", 0.1667, 0.3333, 0.4273], ["N", 0.3333, 0.6667, 0.4273], ["N", 0.3333, 0.1667, 0.4273], ["N", 0.5, 0.5, 0.4273], ["N", 0.6667, 0.8333, 0.4273], ["N", 0.5, 0.0, 0.4273], ["N", 0.6667, 0.3333, 0.4273], ["N", 0.8333, 0.6667, 0.4273], ["N", 0.8333, 0.1667, 0.4273], ["Ga", 0.0, 0.5, 0.3847], ["Ga", 0.1667, 0.8333, 0.3847], ["Ga", 0.0, 0.0, 0.3847], ["Ga", 0.1667, 0.3333, 0.3847], ["Ga", 0.3333, 0.6667, 0.3847], ["Ga", 0.3333, 0.1667, 0.3847], ["Ga", 0.5, 0.5, 0.3847], ["Ga", 0.6667, 0.8333, 0.3847], ["Ga", 0.5, 0.0, 0.3847], ["Ga", 0.6667, 0.3333, 0.3847], ["Ga", 0.8333, 0.6667, 0.3847], ["Ga", 0.8333, 0.1667, 0.3847], ["N", 0.1667, 0.6667, 0.3708], ["N", 0.3333, 1.0, 0.3708], ["N", 0.1667, 0.1667, 0.3708], ["N", 0.3333, 0.5, 0.3708], ["N", 0.5, 0.8333, 0.3708], ["N", 0.5, 0.3333, 0.3708], ["N", 0.6667, 0.6667, 0.3708], ["N", 0.8333, 1.0, 0.3708], ["N", 0.6667, 0.1667, 0.3708], ["N", 0.8333, 0.5, 0.3708], ["N", 0.0, 0.8333, 0.3708], ["N", 1.0, 0.3333, 0.3708], ["H", 0.3333, 1.0, 0.3486], ["H", 0.1667, 0.1667, 0.3486], ["H", 0.3333, 0.5, 0.3486], ["H", 0.5, 0.8333, 0.3486], ["H", 0.6667, 0.6667, 0.3486], ["H", 0.6667, 0.1667, 0.3486], ["H", 0.8333, 0.5, 0.3486], ["H", 0.0, 0.8333, 0.3486], ["H", 1.0, 0.3333, 0.3486], ["Ga", 0.9969, 0.4942, 0.0001], ["Ga", 0.1686, 0.8301, 0.0006], ["Ga", 0.9986, 0.9967, 0.9997], ["Ga", 0.1697, 0.3318, 0.0022], ["Ga", 0.332, 0.6633, 0.0023], ["Ga", 0.3298, 0.1627, 0.0008], ["Ga", 0.5028, 0.4956, 0.0002], ["Ga", 0.6652, 0.8275, 0.9989], ["Ga", 0.4987, 0.997, 0.0033], ["Ga", 0.6623, 0.3243, 0.0004], ["Ga", 0.8349, 0.664, 0.9991], ["Ga", 0.8319, 0.1649, 0.9999], ["N", 0.1629, 0.6605, 0.0149], ["N", 0.3307, 0.9979, 0.0147], ["N", 0.1634, 0.1618, 0.0145], ["N", 0.3374, 0.4984, 0.0145], ["N", 0.5009, 0.8291, 0.0146], ["N", 0.4974, 0.3282, 0.0145], ["N", 0.6677, 0.663, 0.0136], ["N", 0.8312, 0.9969, 0.0128], ["N", 0.667, 0.1628, 0.0153], ["N", 0.8292, 0.4932, 0.0135], ["N", 0.0018, 0.8327, 0.0137], ["N", 0.0003, 0.33, 0.0137], ["Ga", 0.1658, 0.6658, 0.057], ["Ga", 0.3325, 0.9998, 0.057], ["Ga", 0.1661, 0.1655, 0.0568], ["Ga", 0.3346, 0.5, 0.0569], ["Ga", 0.5009, 0.8326, 0.0569], ["Ga", 0.4999, 0.3329, 0.0567], ["Ga", 0.6671, 0.6664, 0.0561], ["Ga", 0.8329, 0.9995, 0.0559], ["Ga", 0.6673, 0.1669, 0.0571], ["Ga", 0.8327, 0.4993, 0.0561], ["Ga", 0.0002, 0.8334, 0.0563], ["Ga", 0.9997, 0.3331, 0.0565], ["N", 0.0, 0.5, 0.0705], ["N", 0.1667, 0.8333, 0.0705], ["N", 0.0, 0.0, 0.0705], ["N", 0.1667, 0.3333, 0.0705], ["N", 0.3333, 0.6667, 0.0705], ["N", 0.3333, 0.1667, 0.0705], ["N", 0.5, 0.5, 0.0705], ["N", 0.6667, 0.8333, 0.0705], ["N", 0.5, 0.0, 0.0705], ["N", 0.6667, 0.3333, 0.0705], ["N", 0.8333, 0.6667, 0.0705], ["N", 0.8333, 0.1667, 0.0705], ["Ga", 0.0, 0.5, 0.1131], ["Ga", 0.1667, 0.8333, 0.1131], ["Ga", 0.0, 0.0, 0.1131], ["Ga", 0.1667, 0.3333, 0.1131], ["Ga", 0.3333, 0.6667, 0.1131], ["Ga", 0.3333, 0.1667, 0.1131], ["Ga", 0.5, 0.5, 0.1131], ["Ga", 0.6667, 0.8333, 0.1131], ["Ga", 0.5, 0.0, 0.1131], ["Ga", 0.6667, 0.3333, 0.1131], ["Ga", 0.8333, 0.6667, 0.1131], ["Ga", 0.8333, 0.1667, 0.1131], ["N", 0.1667, 0.6667, 0.127], ["N", 0.3333, 1.0, 0.127], ["N", 0.1667, 0.1667, 0.127], ["N", 0.3333, 0.5, 0.127], ["N", 0.5, 0.8333, 0.127], ["N", 0.5, 0.3333, 0.127], ["N", 0.6667, 0.6667, 0.127], ["N", 0.8333, 1.0, 0.127], ["N", 0.6667, 0.1667, 0.127], ["N", 0.8333, 0.5, 0.127], ["N", 0.0, 0.8333, 0.127], ["N", 1.0, 0.3333, 0.127], ["Ga", 0.1667, 0.6667, 0.1696], ["Ga", 0.3333, 1.0, 0.1696], ["Ga", 0.1667, 0.1667, 0.1696], ["Ga", 0.3333, 0.5, 0.1696], ["Ga", 0.5, 0.8333, 0.1696], ["Ga", 0.5, 0.3333, 0.1696], ["Ga", 0.6667, 0.6667, 0.1696], ["Ga", 0.8333, 1.0, 0.1696], ["Ga", 0.6667, 0.1667, 0.1696], ["Ga", 0.8333, 0.5, 0.1696], ["Ga", 0.0, 0.8333, 0.1696], ["Ga", 1.0, 0.3333, 0.1696], ["N", 0.0, 0.5, 0.1836], ["N", 0.1667, 0.8333, 0.1836], ["N", 0.0, 0.0, 0.1836], ["N", 0.1667, 0.3333, 0.1836], ["N", 0.3333, 0.6667, 0.1836], ["N", 0.3333, 0.1667, 0.1836], ["N", 0.5, 0.5, 0.1836], ["N", 0.6667, 0.8333, 0.1836], ["N", 0.5, 0.0, 0.1836], ["N", 0.6667, 0.3333, 0.1836], ["N", 0.8333, 0.6667, 0.1836], ["N", 0.8333, 0.1667, 0.1836], ["Ga", 0.0, 0.5, 0.2262], ["Ga", 0.1667, 0.8333, 0.2262], ["Ga", 0.0, 0.0, 0.2262], ["Ga", 0.1667, 0.3333, 0.2262], ["Ga", 0.3333, 0.6667, 0.2262], ["Ga", 0.3333, 0.1667, 0.2262], ["Ga", 0.5, 0.5, 0.2262], ["Ga", 0.6667, 0.8333, 0.2262], ["Ga", 0.5, 0.0, 0.2262], ["Ga", 0.6667, 0.3333, 0.2262], ["Ga", 0.8333, 0.6667, 0.2262], ["Ga", 0.8333, 0.1667, 0.2262], ["N", 0.1667, 0.6667, 0.2401], ["N", 0.3333, 1.0, 0.2401], ["N", 0.1667, 0.1667, 0.2401], ["N", 0.3333, 0.5, 0.2401], ["N", 0.5, 0.8333, 0.2401], ["N", 0.5, 0.3333, 0.2401], ["N", 0.6667, 0.6667, 0.2401], ["N", 0.8333, 1.0, 0.2401], ["N", 0.6667, 0.1667, 0.2401], ["N", 0.8333, 0.5, 0.2401], ["N", 0.0, 0.8333, 0.2401], ["N", 1.0, 0.3333, 0.2401], ["H", 0.3333, 1.0, 0.2623], ["H", 0.1667, 0.1667, 0.2623], ["H", 0.3333, 0.5, 0.2623], ["H", 0.5, 0.8333, 0.2623], ["H", 0.6667, 0.6667, 0.2623], ["H", 0.6667, 0.1667, 0.2623], ["H", 0.8333, 0.5, 0.2623], ["H", 0.0, 0.8333, 0.2623], ["H", 1.0, 0.3333, 0.2623], ["O", 0.119, 0.4366, 0.8044], ["O", 0.9595, 0.3989, 0.7544], ["O", 0.5989, 0.9392, 0.8061], ["O", 0.3934, 0.9393, 0.8651], ["O", 0.6494, 0.6932, 0.8201], ["O", 0.681, 0.9408, 0.6943], ["Ga", 0.8463, 0.069, 0.6738], ["O", 0.9924, 0.4942, 0.9591], ["O", 0.7113, 0.0845, 0.8591], ["O", 0.8746, 0.6836, 0.649], ["Al", 0.4897, 0.3085, 0.9453], ["O", 0.8888, 0.0843, 0.912], ["O", 0.9232, 0.7676, 0.8065], ["O", 0.4573, 0.4608, 0.651], ["Ga", 0.8266, 0.6661, 0.7739], ["Ga", 0.6047, 0.618, 0.7215], ["Ga", 0.8822, 0.9038, 0.7378], ["O", 0.7243, 0.258, 0.8033], ["Ga", 0.3088, 0.1319, 0.8896], ["O", 0.7077, 0.6147, 0.691], ["O", 0.8673, 0.6794, 0.9603], ["O", 0.6136, 0.2737, 0.9616], ["Al", 0.1438, 0.1283, 0.7665], ["O", 0.9238, 0.9772, 0.6522], ["O", 0.5632, 0.9825, 0.9139], ["Ga", 0.9427, 0.2303, 0.7376], ["O", 0.8316, 0.439, 0.7047], ["Ga", 0.1621, 0.1748, 0.9419], ["O", 0.0086, 0.6799, 0.906], ["O", 0.6491, 0.7955, 0.6505], ["O", 0.347, 0.9507, 0.7998], ["O", 0.2901, 0.7426, 0.909], ["Al", 0.9771, 0.6767, 0.8317], ["O", 0.2607, 0.9884, 0.7073], ["O", 0.1197, 0.254, 0.7471], ["O", 0.7692, 0.7782, 0.9111], ["O", 0.2999, 0.0992, 0.8497], ["Ga", 0.8712, 0.0759, 0.8725], ["O", 0.9609, 0.6904, 0.7476], ["O", 0.333, 0.6648, 0.9621], ["O", 0.8176, 0.1824, 0.9598], ["Ga", 0.9305, 0.3337, 0.9332], ["Ga", 0.5376, 0.7618, 0.8245], ["O", 0.4989, 0.3136, 0.8082], ["O", 0.352, 0.1404, 0.6495], ["Ga", 0.6426, 0.1315, 0.9395], ["O", 0.1581, 0.1595, 0.8037], ["O", 0.3675, 0.8099, 0.694], ["Al", 0.4396, 0.878, 0.7856], ["Ga", 0.0142, 0.6675, 0.9457], ["Ga", 0.2405, 0.5627, 0.7793], ["O", 0.7322, 0.7369, 0.7506], ["O", 0.66, 0.3844, 0.6512], ["O", 0.9128, 0.1929, 0.8037], ["O", 0.6882, 0.5183, 0.9117], ["Ga", 0.3836, 0.6653, 0.8865], ["Ga", 0.0121, 0.5656, 0.7337], ["O", 0.8588, 0.6861, 0.8571], ["O", 0.5045, 0.9679, 0.6518], ["O", 0.2393, 0.5349, 0.8683], ["O", 0.1727, 0.3556, 0.65], ["Ga", 0.8351, 0.9345, 0.9353], ["Ga", 0.1772, 0.3555, 0.8795], ["Ga", 0.0898, 0.2679, 0.8225], ["Al", 0.5532, 0.9642, 0.8762], ["Ga", 0.3614, 0.8373, 0.9431], ["Al", 0.8165, 0.7906, 0.8336], ["O", 0.1852, 0.8081, 0.9608], ["O", 0.5303, 0.7959, 0.865], ["Al", 0.5162, 0.8195, 0.6715], ["O", 0.2083, 0.8344, 0.6511], ["O", 0.3514, 0.3096, 0.7011], ["O", 0.6664, 0.3684, 0.8555], ["O", 0.548, 0.2333, 0.7453], ["O", 0.1887, 0.5165, 0.6929], ["Al", 0.3121, 0.3673, 0.7361], ["O", 0.3202, 0.2207, 0.7558], ["O", 0.3205, 0.5264, 0.7477], ["O", 0.1945, 0.3402, 0.9622], ["O", 0.4906, 0.8634, 0.749], ["O", 0.0152, 0.5122, 0.6519], ["Al", 0.3002, 0.9471, 0.8353], ["Ga", 0.6596, 0.9844, 0.7329], ["Ga", 0.3294, 0.2409, 0.8247], ["O", 0.2002, 0.6672, 0.7518], ["O", 0.5241, 0.478, 0.9595], ["O", 0.8355, 0.0304, 0.7488], ["Ga", 0.264, 0.5041, 0.9393], ["O", 0.4902, 0.9895, 0.9637], ["Ga", 0.8099, 0.7898, 0.6692], ["O", 0.0696, 0.6867, 0.7007], ["O", 0.7454, 0.1725, 0.73], ["O", 0.3225, 0.1839, 0.9602], ["O", 0.5061, 0.4651, 0.7437], ["Ga", 0.0791, 0.8458, 0.7191], ["O", 0.4341, 0.584, 0.9171], ["O", 0.9694, 0.2189, 0.6974], ["O", 0.7652, 0.2879, 0.9137], ["O", 0.4817, 0.2459, 0.9091], ["O", 0.06, 0.9616, 0.7516], ["O", 0.1421, 0.7899, 0.8473], ["Ga", 0.8428, 0.6738, 0.896], ["Ga", 0.1875, 0.6765, 0.6724], ["Ga", 0.8047, 0.528, 0.6737], ["O", 0.2667, 0.339, 0.8446], ["Ga", 0.1917, 0.8133, 0.8877], ["O", 0.2211, 0.2331, 0.9043], ["Ga", 0.4691, 0.3109, 0.6682], ["O", 0.8561, 0.2059, 0.6493], ["O", 0.6809, 0.8114, 0.959], ["Ga", 0.0278, 0.3623, 0.6697], ["Ga", 0.9259, 0.3741, 0.7956], ["O", 0.0107, 0.2473, 0.8602], ["O", 0.4784, 0.6559, 0.7005], ["Ga", 0.3607, 0.9888, 0.6717], ["O", 0.2081, 0.965, 0.9069], ["Al", 0.6962, 0.3896, 0.8188], ["Ga", 0.6765, 0.2756, 0.7158], ["Ga", 0.3327, 0.5044, 0.6701], ["Ga", 0.347, 0.6894, 0.7257], ["O", 0.7162, 0.4858, 0.7843], ["Ga", 0.7341, 0.1099, 0.8188], ["O", 0.3571, 0.6681, 0.6495], ["O", 0.9082, 0.5066, 0.8192], ["Ga", 0.5385, 0.3587, 0.7697], ["O", 0.5155, 0.1892, 0.6917], ["O", 0.8701, 0.9496, 0.8484], ["O", 0.3796, 0.7066, 0.8012], ["O", 0.0051, 0.0219, 0.9586], ["Ga", 0.6165, 0.6326, 0.9327], ["O", 0.1038, 0.4015, 0.9165], ["Ga", 0.6643, 0.3561, 0.8931], ["Ga", 0.3806, 0.1649, 0.7223], ["O", 0.9326, 0.8709, 0.702]]}, "structure_after_r2scan": {"lattice_angstrom": [[9.567, 5.524, 0.0], [-9.567, 5.524, 0.0], [0.0, 0.0, 45.93]], "sites_fractional": [["Ga", 0.0028, 0.5026, 0.6107], ["Ga", 0.1705, 0.836, 0.6115], ["Ga", 0.9905, 0.0011, 0.6131], ["Ga", 0.1684, 0.3367, 0.6101], ["Ga", 0.3365, 0.6689, 0.609], ["Ga", 0.3314, 0.1611, 0.6099], ["Ga", 0.4973, 0.4982, 0.6109], ["Ga", 0.6648, 0.8304, 0.6104], ["Ga", 0.5019, 0.9988, 0.6116], ["Ga", 0.6654, 0.3394, 0.612], ["Ga", 0.8382, 0.6682, 0.6092], ["Ga", 0.8339, 0.1731, 0.6097], ["N", 0.168, 0.6685, 0.5968], ["N", 0.336, 0.9982, 0.5962], ["N", 0.1626, 0.1644, 0.5986], ["N", 0.3347, 0.5015, 0.5958], ["N", 0.5023, 0.8347, 0.596], ["N", 0.4969, 0.3322, 0.5967], ["N", 0.6673, 0.6638, 0.5971], ["N", 0.8282, 0.0017, 0.5966], ["N", 0.6646, 0.1715, 0.598], ["N", 0.8353, 0.5001, 0.5968], ["N", 0.004, 0.8409, 0.5978], ["N", 0.0023, 0.3371, 0.596], ["Ga", 0.1667, 0.6669, 0.5544], ["Ga", 0.334, 0.9993, 0.5544], ["Ga", 0.1657, 0.1657, 0.5552], ["Ga", 0.3337, 0.5001, 0.554], ["Ga", 0.5007, 0.834, 0.5541], ["Ga", 0.4999, 0.3333, 0.5545], ["Ga", 0.6663, 0.6659, 0.5545], ["Ga", 0.8328, 0.0001, 0.5545], ["Ga", 0.6657, 0.1671, 0.555], ["Ga", 0.8335, 0.4993, 0.5544], ["Ga", 0.0016, 0.8354, 0.5549], ["Ga", 0.0006, 0.3341, 0.5541], ["N", 0.0, 0.5, 0.5404], ["N", 0.1667, 0.8333, 0.5404], ["N", 0.0, 0.0, 0.5404], ["N", 0.1667, 0.3333, 0.5404], ["N", 0.3333, 0.6667, 0.5404], ["N", 0.3333, 0.1667, 0.5404], ["N", 0.5, 0.5, 0.5404], ["N", 0.6667, 0.8333, 0.5404], ["N", 0.5, 0.0, 0.5404], ["N", 0.6667, 0.3333, 0.5404], ["N", 0.8333, 0.6667, 0.5404], ["N", 0.8333, 0.1667, 0.5404], ["Ga", 0.0, 0.5, 0.4978], ["Ga", 0.1667, 0.8333, 0.4978], ["Ga", 0.0, 0.0, 0.4978], ["Ga", 0.1667, 0.3333, 0.4978], ["Ga", 0.3333, 0.6667, 0.4978], ["Ga", 0.3333, 0.1667, 0.4978], ["Ga", 0.5, 0.5, 0.4978], ["Ga", 0.6667, 0.8333, 0.4978], ["Ga", 0.5, 0.0, 0.4978], ["Ga", 0.6667, 0.3333, 0.4978], ["Ga", 0.8333, 0.6667, 0.4978], ["Ga", 0.8333, 0.1667, 0.4978], ["N", 0.1667, 0.6667, 0.4839], ["N", 0.3333, 1.0, 0.4839], ["N", 0.1667, 0.1667, 0.4839], ["N", 0.3333, 0.5, 0.4839], ["N", 0.5, 0.8333, 0.4839], ["N", 0.5, 0.3333, 0.4839], ["N", 0.6667, 0.6667, 0.4839], ["N", 0.8333, 1.0, 0.4839], ["N", 0.6667, 0.1667, 0.4839], ["N", 0.8333, 0.5, 0.4839], ["N", 0.0, 0.8333, 0.4839], ["N", 1.0, 0.3333, 0.4839], ["Ga", 0.1667, 0.6667, 0.4412], ["Ga", 0.3333, 1.0, 0.4412], ["Ga", 0.1667, 0.1667, 0.4412], ["Ga", 0.3333, 0.5, 0.4412], ["Ga", 0.5, 0.8333, 0.4412], ["Ga", 0.5, 0.3333, 0.4412], ["Ga", 0.6667, 0.6667, 0.4412], ["Ga", 0.8333, 1.0, 0.4412], ["Ga", 0.6667, 0.1667, 0.4412], ["Ga", 0.8333, 0.5, 0.4412], ["Ga", 0.0, 0.8333, 0.4412], ["Ga", 1.0, 0.3333, 0.4412], ["N", 0.0, 0.5, 0.4273], ["N", 0.1667, 0.8333, 0.4273], ["N", 0.0, 0.0, 0.4273], ["N", 0.1667, 0.3333, 0.4273], ["N", 0.3333, 0.6667, 0.4273], ["N", 0.3333, 0.1667, 0.4273], ["N", 0.5, 0.5, 0.4273], ["N", 0.6667, 0.8333, 0.4273], ["N", 0.5, 0.0, 0.4273], ["N", 0.6667, 0.3333, 0.4273], ["N", 0.8333, 0.6667, 0.4273], ["N", 0.8333, 0.1667, 0.4273], ["Ga", 0.0, 0.5, 0.3847], ["Ga", 0.1667, 0.8333, 0.3847], ["Ga", 0.0, 0.0, 0.3847], ["Ga", 0.1667, 0.3333, 0.3847], ["Ga", 0.3333, 0.6667, 0.3847], ["Ga", 0.3333, 0.1667, 0.3847], ["Ga", 0.5, 0.5, 0.3847], ["Ga", 0.6667, 0.8333, 0.3847], ["Ga", 0.5, 0.0, 0.3847], ["Ga", 0.6667, 0.3333, 0.3847], ["Ga", 0.8333, 0.6667, 0.3847], ["Ga", 0.8333, 0.1667, 0.3847], ["N", 0.1667, 0.6667, 0.3708], ["N", 0.3333, 1.0, 0.3708], ["N", 0.1667, 0.1667, 0.3708], ["N", 0.3333, 0.5, 0.3708], ["N", 0.5, 0.8333, 0.3708], ["N", 0.5, 0.3333, 0.3708], ["N", 0.6667, 0.6667, 0.3708], ["N", 0.8333, 1.0, 0.3708], ["N", 0.6667, 0.1667, 0.3708], ["N", 0.8333, 0.5, 0.3708], ["N", 0.0, 0.8333, 0.3708], ["N", 1.0, 0.3333, 0.3708], ["H", 0.3333, 1.0, 0.3486], ["H", 0.1667, 0.1667, 0.3486], ["H", 0.3333, 0.5, 0.3486], ["H", 0.5, 0.8333, 0.3486], ["H", 0.6667, 0.6667, 0.3486], ["H", 0.6667, 0.1667, 0.3486], ["H", 0.8333, 0.5, 0.3486], ["H", 0.0, 0.8333, 0.3486], ["H", 1.0, 0.3333, 0.3486], ["Ga", 0.9986, 0.4973, 0.9994], ["Ga", 0.1702, 0.833, 1.0], ["Ga", 0.0002, 0.0002, 0.9991], ["Ga", 0.1714, 0.3352, 0.0016], ["Ga", 0.3333, 0.6661, 0.0017], ["Ga", 0.3312, 0.1659, 0.0002], ["Ga", 0.5047, 0.4986, 0.9997], ["Ga", 0.6668, 0.8303, 0.9986], ["Ga", 0.5003, 0.9998, 0.0028], ["Ga", 0.6634, 0.327, 0.9998], ["Ga", 0.8371, 0.6669, 0.9986], ["Ga", 0.833, 0.1682, 0.9994], ["N", 0.1644, 0.6634, 0.0145], ["N", 0.3322, 0.0009, 0.0143], ["N", 0.1651, 0.1652, 0.0142], ["N", 0.3392, 0.5015, 0.0141], ["N", 0.5021, 0.8316, 0.0143], ["N", 0.4988, 0.3309, 0.0143], ["N", 0.6698, 0.6658, 0.0133], ["N", 0.8328, 0.0, 0.0126], ["N", 0.6682, 0.1656, 0.015], ["N", 0.8308, 0.4957, 0.0131], ["N", 0.0039, 0.8362, 0.0134], ["N", 0.0018, 0.3331, 0.0134], ["Ga", 0.1658, 0.666, 0.0567], ["Ga", 0.3325, 0.0, 0.0567], ["Ga", 0.1662, 0.1657, 0.0566], ["Ga", 0.3347, 0.5002, 0.0566], ["Ga", 0.501, 0.8328, 0.0567], ["Ga", 0.5, 0.3331, 0.0565], ["Ga", 0.6672, 0.6665, 0.0559], ["Ga", 0.833, 0.9998, 0.0557], ["Ga", 0.6674, 0.1671, 0.0569], ["Ga", 0.8327, 0.4994, 0.0558], ["Ga", 0.0004, 0.8337, 0.0559], ["Ga", 0.9998, 0.3333, 0.0562], ["N", 0.0, 0.5, 0.0705], ["N", 0.1667, 0.8333, 0.0705], ["N", 0.0, 0.0, 0.0705], ["N", 0.1667, 0.3333, 0.0705], ["N", 0.3333, 0.6667, 0.0705], ["N", 0.3333, 0.1667, 0.0705], ["N", 0.5, 0.5, 0.0705], ["N", 0.6667, 0.8333, 0.0705], ["N", 0.5, 0.0, 0.0705], ["N", 0.6667, 0.3333, 0.0705], ["N", 0.8333, 0.6667, 0.0705], ["N", 0.8333, 0.1667, 0.0705], ["Ga", 0.0, 0.5, 0.1131], ["Ga", 0.1667, 0.8333, 0.1131], ["Ga", 0.0, 0.0, 0.1131], ["Ga", 0.1667, 0.3333, 0.1131], ["Ga", 0.3333, 0.6667, 0.1131], ["Ga", 0.3333, 0.1667, 0.1131], ["Ga", 0.5, 0.5, 0.1131], ["Ga", 0.6667, 0.8333, 0.1131], ["Ga", 0.5, 0.0, 0.1131], ["Ga", 0.6667, 0.3333, 0.1131], ["Ga", 0.8333, 0.6667, 0.1131], ["Ga", 0.8333, 0.1667, 0.1131], ["N", 0.1667, 0.6667, 0.127], ["N", 0.3333, 1.0, 0.127], ["N", 0.1667, 0.1667, 0.127], ["N", 0.3333, 0.5, 0.127], ["N", 0.5, 0.8333, 0.127], ["N", 0.5, 0.3333, 0.127], ["N", 0.6667, 0.6667, 0.127], ["N", 0.8333, 1.0, 0.127], ["N", 0.6667, 0.1667, 0.127], ["N", 0.8333, 0.5, 0.127], ["N", 0.0, 0.8333, 0.127], ["N", 1.0, 0.3333, 0.127], ["Ga", 0.1667, 0.6667, 0.1696], ["Ga", 0.3333, 1.0, 0.1696], ["Ga", 0.1667, 0.1667, 0.1696], ["Ga", 0.3333, 0.5, 0.1696], ["Ga", 0.5, 0.8333, 0.1696], ["Ga", 0.5, 0.3333, 0.1696], ["Ga", 0.6667, 0.6667, 0.1696], ["Ga", 0.8333, 1.0, 0.1696], ["Ga", 0.6667, 0.1667, 0.1696], ["Ga", 0.8333, 0.5, 0.1696], ["Ga", 0.0, 0.8333, 0.1696], ["Ga", 1.0, 0.3333, 0.1696], ["N", 0.0, 0.5, 0.1836], ["N", 0.1667, 0.8333, 0.1836], ["N", 0.0, 0.0, 0.1836], ["N", 0.1667, 0.3333, 0.1836], ["N", 0.3333, 0.6667, 0.1836], ["N", 0.3333, 0.1667, 0.1836], ["N", 0.5, 0.5, 0.1836], ["N", 0.6667, 0.8333, 0.1836], ["N", 0.5, 0.0, 0.1836], ["N", 0.6667, 0.3333, 0.1836], ["N", 0.8333, 0.6667, 0.1836], ["N", 0.8333, 0.1667, 0.1836], ["Ga", 0.0, 0.5, 0.2262], ["Ga", 0.1667, 0.8333, 0.2262], ["Ga", 0.0, 0.0, 0.2262], ["Ga", 0.1667, 0.3333, 0.2262], ["Ga", 0.3333, 0.6667, 0.2262], ["Ga", 0.3333, 0.1667, 0.2262], ["Ga", 0.5, 0.5, 0.2262], ["Ga", 0.6667, 0.8333, 0.2262], ["Ga", 0.5, 0.0, 0.2262], ["Ga", 0.6667, 0.3333, 0.2262], ["Ga", 0.8333, 0.6667, 0.2262], ["Ga", 0.8333, 0.1667, 0.2262], ["N", 0.1667, 0.6667, 0.2401], ["N", 0.3333, 1.0, 0.2401], ["N", 0.1667, 0.1667, 0.2401], ["N", 0.3333, 0.5, 0.2401], ["N", 0.5, 0.8333, 0.2401], ["N", 0.5, 0.3333, 0.2401], ["N", 0.6667, 0.6667, 0.2401], ["N", 0.8333, 1.0, 0.2401], ["N", 0.6667, 0.1667, 0.2401], ["N", 0.8333, 0.5, 0.2401], ["N", 0.0, 0.8333, 0.2401], ["N", 1.0, 0.3333, 0.2401], ["H", 0.3333, 1.0, 0.2623], ["H", 0.1667, 0.1667, 0.2623], ["H", 0.3333, 0.5, 0.2623], ["H", 0.5, 0.8333, 0.2623], ["H", 0.6667, 0.6667, 0.2623], ["H", 0.6667, 0.1667, 0.2623], ["H", 0.8333, 0.5, 0.2623], ["H", 0.0, 0.8333, 0.2623], ["H", 1.0, 0.3333, 0.2623], ["O", 0.1173, 0.4429, 0.8041], ["O", 0.9569, 0.4047, 0.7542], ["O", 0.5981, 0.9458, 0.8055], ["O", 0.3933, 0.9445, 0.8644], ["O", 0.6488, 0.7007, 0.8191], ["O", 0.6797, 0.9452, 0.6943], ["Ga", 0.8467, 0.073, 0.6742], ["O", 0.9944, 0.4986, 0.9584], ["O", 0.7104, 0.0914, 0.8586], ["O", 0.8707, 0.6866, 0.649], ["Al", 0.4907, 0.3134, 0.9448], ["O", 0.8884, 0.0892, 0.9117], ["O", 0.9215, 0.7743, 0.8063], ["O", 0.4538, 0.4627, 0.6506], ["Ga", 0.8236, 0.6718, 0.774], ["Ga", 0.6021, 0.6236, 0.7217], ["Ga", 0.881, 0.9089, 0.7379], ["O", 0.7217, 0.2638, 0.8027], ["Ga", 0.307, 0.1367, 0.8893], ["O", 0.7027, 0.6179, 0.6909], ["O", 0.8697, 0.6835, 0.9598], ["O", 0.6138, 0.2775, 0.961], ["Al", 0.1409, 0.1339, 0.7664], ["O", 0.9215, 0.9801, 0.652], ["O", 0.5631, 0.9875, 0.9133], ["Ga", 0.9405, 0.2358, 0.7377], ["O", 0.8278, 0.4431, 0.7048], ["Ga", 0.1629, 0.1809, 0.9414], ["O", 0.0094, 0.6851, 0.9054], ["O", 0.6465, 0.7987, 0.6503], ["O", 0.3453, 0.957, 0.7992], ["O", 0.2919, 0.7483, 0.9082], ["Al", 0.9755, 0.6831, 0.8313], ["O", 0.258, 0.9924, 0.7071], ["O", 0.1176, 0.2593, 0.7468], ["O", 0.7704, 0.7838, 0.9107], ["O", 0.2978, 0.1038, 0.8494], ["Ga", 0.8698, 0.0825, 0.8722], ["O", 0.9565, 0.6948, 0.7474], ["O", 0.3349, 0.6694, 0.9615], ["O", 0.8182, 0.1871, 0.9594], ["Ga", 0.9305, 0.3375, 0.9326], ["Ga", 0.5364, 0.7684, 0.8239], ["O", 0.4963, 0.3185, 0.8082], ["O", 0.352, 0.1438, 0.6493], ["Ga", 0.6434, 0.1357, 0.9389], ["O", 0.1559, 0.1657, 0.8035], ["O", 0.3662, 0.8148, 0.6938], ["Al", 0.4386, 0.8846, 0.7852], ["Ga", 0.0165, 0.6721, 0.945], ["Ga", 0.238, 0.5689, 0.7789], ["O", 0.7299, 0.7427, 0.7505], ["O", 0.657, 0.3878, 0.6509], ["O", 0.9116, 0.1987, 0.8033], ["O", 0.6885, 0.5229, 0.9111], ["Ga", 0.3849, 0.6703, 0.8859], ["Ga", 0.0088, 0.5711, 0.7336], ["O", 0.8575, 0.6923, 0.8568], ["O", 0.5026, 0.9709, 0.6516], ["O", 0.2396, 0.5418, 0.8676], ["O", 0.1714, 0.3615, 0.6497], ["Ga", 0.8354, 0.9396, 0.9349], ["Ga", 0.1764, 0.3625, 0.879], ["Ga", 0.0883, 0.2747, 0.8223], ["Al", 0.5531, 0.9696, 0.8756], ["Ga", 0.3632, 0.8418, 0.9425], ["Al", 0.8145, 0.7969, 0.8334], ["O", 0.1873, 0.8126, 0.9601], ["O", 0.5307, 0.8018, 0.8645], ["Al", 0.5148, 0.8236, 0.6716], ["O", 0.2088, 0.8384, 0.6508], ["O", 0.3486, 0.314, 0.701], ["O", 0.6647, 0.3741, 0.8551], ["O", 0.5446, 0.2371, 0.7453], ["O", 0.1877, 0.5213, 0.6927], ["Al", 0.3098, 0.3721, 0.7361], ["O", 0.3171, 0.2254, 0.7557], ["O", 0.318, 0.531, 0.7476], ["O", 0.1964, 0.3462, 0.9616], ["O", 0.4886, 0.8696, 0.7486], ["O", 0.0151, 0.5165, 0.6516], ["Al", 0.2993, 0.9527, 0.8349], ["Ga", 0.6589, 0.9892, 0.7329], ["Ga", 0.3268, 0.2458, 0.8246], ["O", 0.1973, 0.6725, 0.7513], ["O", 0.5262, 0.4827, 0.9591], ["O", 0.8347, 0.0358, 0.7487], ["Ga", 0.2651, 0.5095, 0.9385], ["O", 0.4923, 0.993, 0.9633], ["Ga", 0.8071, 0.7933, 0.6695], ["O", 0.0671, 0.6917, 0.7005], ["O", 0.7431, 0.1769, 0.7296], ["O", 0.3234, 0.1898, 0.9597], ["O", 0.5037, 0.4699, 0.7436], ["Ga", 0.0766, 0.8501, 0.7192], ["O", 0.4355, 0.5883, 0.9165], ["O", 0.9689, 0.2239, 0.6976], ["O", 0.7654, 0.292, 0.913], ["O", 0.4809, 0.2509, 0.9085], ["O", 0.0591, 0.9673, 0.7514], ["O", 0.1411, 0.7959, 0.8468], ["Ga", 0.8433, 0.6788, 0.8956], ["Ga", 0.186, 0.6811, 0.6726], ["Ga", 0.8, 0.5316, 0.6738], ["O", 0.266, 0.3457, 0.8443], ["Ga", 0.1924, 0.818, 0.8871], ["O", 0.2199, 0.2385, 0.9036], ["Ga", 0.4665, 0.3143, 0.6683], ["O", 0.8567, 0.2084, 0.6491], ["O", 0.6817, 0.8157, 0.9586], ["Ga", 0.0265, 0.3666, 0.6699], ["Ga", 0.9238, 0.3798, 0.7954], ["O", 0.009, 0.254, 0.86], ["O", 0.4761, 0.6604, 0.7003], ["Ga", 0.3595, 0.9926, 0.6719], ["O", 0.2101, 0.9695, 0.9065], ["Al", 0.6942, 0.3952, 0.8184], ["Ga", 0.6734, 0.2799, 0.716], ["Ga", 0.3317, 0.5085, 0.6702], ["Ga", 0.3456, 0.6948, 0.7257], ["O", 0.713, 0.4911, 0.7839], ["Ga", 0.7331, 0.1167, 0.8183], ["O", 0.3561, 0.6719, 0.6494], ["O", 0.9064, 0.5135, 0.8187], ["Ga", 0.5352, 0.3629, 0.7696], ["O", 0.513, 0.1931, 0.6917], ["O", 0.8687, 0.9563, 0.848], ["O", 0.3783, 0.7132, 0.8006], ["O", 0.0058, 0.0278, 0.9581], ["Ga", 0.6176, 0.6373, 0.9322], ["O", 0.1039, 0.4085, 0.916], ["Ga", 0.664, 0.3605, 0.8926], ["Ga", 0.3774, 0.1688, 0.7223], ["O", 0.9301, 0.8751, 0.702]]}, "definitions": "The barrier for holes is the channel's valence edge less the insulator's, and that for electrons is the insulator's conduction edge less the channel's. By our own rule, the glass's valence edge passes over one filled level for every 20 anions, which in oxides usually puts it 0.2 to 0.7 eV under the highest, and with nitrogen can put it further. Its conduction edge passes over up to as many empty levels that are spread over fewer than ten atoms.", "run_times": ["r²SCAN and HSE06 on the channel's crystal (4 atoms): 11 s on 16 vCPUs (Intel Xeon).", "melt, quench and vibrations of the glass with PET-MAD, 6 runs (125 atoms): 2,249 to 2,821 s each on 4 vCPUs (AMD EPYC).", "r²SCAN relaxation of the glass in the DFT code, 6 runs (125 atoms): 115 to 425 s each on 16 vCPUs (AMD EPYC, Intel Xeon).", "levels of the glass in the DFT code, once with HSE06 and twice with dielectric-dependent PBE0, 6 runs (125 atoms): 427 to 849 s each on 16 vCPUs (AMD EPYC, Intel Xeon).", "melt and quench of the insulator on the channel with PET-MAD, 10 runs (302 atoms): 1,309 to 2,416 s each on 16 vCPUs (AMD EPYC, Intel Xeon).", "r²SCAN relaxation of the stack in the DFT code, 10 runs (392 atoms): 257 to 1,077 s each on 16 vCPUs (AMD EPYC, Intel Xeon)."]}